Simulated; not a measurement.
{"formula": "DyFe5P3", "space_group": "Pnma", "property": "Bader charges", "method": {"name": "r²SCAN, with Bader's analysis of the density", "program": "our DFT code", "known_error": "In our tests on ten compounds of lanthanides with 4f in the core, our DFT code's charge on the lanthanide was 0.03 to 0.08 e higher than VASP's, and no other element's differed by more."}, "notes": ["Sites are numbered by element in the order of the structure's list, and are given only where an element's atoms differ by 0.05 e or more.", "A Bader charge is not an oxidation state: in a salt it's usually smaller, and in an alloy it also counts how the atoms share the space.", "Our own script averages the atoms' charges, and gives any maximum of the density on a bond between two like atoms of a non-metal or metalloid to those atoms.", "Electrons between the atoms, as in an electride, count as an atom's unless the density has a maximum there.", "The remaining notes are on the crystal's structure and ground state.", "Dy is calculated as trivalent, with its 4f electrons held in the core, so their moment and levels are left out. Its PAW file is pslibrary's, regenerated with an added f projector that was set by agreement with VASP.", "r²SCAN puts the magnetic metals Cr, Fe and Co too low in energy beside many of their compounds, so one that has been made can seem unstable, most of all where that element is among its competing phases.", "r²SCAN can give a metal moments that are too large, or that the real one lacks, and can choose the wrong order."], "structure": {"cell": {"a": 12.278, "b": 3.622, "c": 10.733}, "sites": [["Dy", "4c", 0.2078, 0.25, 0.0872], ["Fe", "4c", 0.183, 0.25, 0.7895], ["Fe", "4c", 0.19, 0.25, 0.3803], ["Fe", "4c", 0.4351, 0.25, 0.9635], ["Fe", "4c", 0.4764, 0.25, 0.2201], ["Fe", "4c", 0.4964, 0.25, 0.5894], ["P", "4c", 0.1159, 0.25, 0.5879], ["P", "4c", 0.3785, 0.25, 0.7626], ["P", "4c", 0.3797, 0.25, 0.4118]], "relaxed_in": "r²SCAN", "starting_structure": "a calculated one from the Materials Project"}, "values": {"mean_charges_e": {"Dy": 1.58, "Fe": 0.42, "P": -1.22}, "charges_of_unlike_sites_e": {"Fe1": 0.37, "Fe2": 0.34, "Fe3": 0.34, "Fe4": 0.67, "Fe5": 0.36, "P1": -1.18, "P2": -1.21, "P3": -1.27}, "mean_basin_volumes_Å3": {"Dy": 14.6, "Fe": 11.0, "P": 16.6}}, "ground_state": {"method": "r²SCAN", "program": "our DFT code", "energy_above_hull_meV_per_atom": 13, "magnetic_order_without_4f_moments": "antiferromagnetic"}, "run_times": {"this_property": ["Our DFT code, r²SCAN single point with Bader charges (36 atoms, 180 k-points, spin-polarised): 4.0 min on 16 vCPUs (AMD EPYC)."]}}